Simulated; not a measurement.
{"formula": "ZrTiRh", "space_group": "P4/nmm", "property": "relaxed structure and formation energy", "method": {"name": "r²SCAN", "program": "dft", "known_error": "On alloys and other crystals with few anions or none in our tests, it missed measured formation enthalpies by 0.05 eV per atom and volumes by 1.5% on average. Its competing phases and elements may have used any of our builds. Put on one zero, their energies agreed within 0.13 meV per atom in nine of ten, but about one magnetic run in fifty ended in another state."}, "notes": ["A learned potential took the relaxation's first steps, and DFT finished it. No distortion of lower symmetry was looked for, except any that an order of spins or orbitals brings, so the crystal may be unstable against one.", "The hull is built from a list of measured and predicted phases of these elements, in the same method. Most of those were relaxed by a learned potential and then loosely by DFT, which in a few left the potential's cell as it was.", "In our tests the cohesive energies of 22 transition metals missed by 0.4 eV per atom on average, and a compound carries its elements' errors in proportion.", "The states at the Fermi level are averaged over about 0.1 eV.", "The formation energy is relative to ω-Zr (lower in r²SCAN than its usual form), ω-Ti (lower in r²SCAN than its usual form) and fcc Rh."], "structure": {"origin_choice": 2, "cell": {"a": 3.154, "c": 10.402}, "sites": [["Zr", "2c", 0.25, 0.25, 0.1039], ["Ti", "2c", 0.25, 0.25, 0.4181], ["Rh", "2c", 0.25, 0.25, 0.7245]], "relaxed_in": "r²SCAN", "before_relaxation": {"source": "a calculated one from the Open Quantum Materials Database", "space_group": "P4/nmm", "origin_choice": 2, "cell": {"a": 3.167, "c": 10.385}, "sites": [["Zr", "2c", 0.25, 0.25, 0.1042], ["Ti", "2c", 0.25, 0.25, 0.4192], ["Rh", "2c", 0.25, 0.25, 0.7223]]}}, "values": {"formation_energy_eV_per_atom": -0.593, "energy_above_hull_meV_per_atom": 75, "cohesive_energy_eV_per_atom": 5.86, "band_gap_eV": 0.0, "states_at_fermi_level_per_eV_per_atom": 0.6, "unenhanced_sommerfeld_coefficient_mJ_per_K2_per_mol_of_atoms": 1.41, "density_g_per_cm3": 7.77, "volume_Å3_per_atom": 17.25, "magnetic_order": "none", "dimensions_of_bonding": 3, "is_polar": false, "nearest_neighbours_Å": {"Ti–Rh": 2.68, "Zr–Rh": 2.86}, "neighbours": {"Zr": "4 Rh at 2.86 Å, 8 Zr (4 at 3.11 and 4 at 3.15 Å) and 1 Ti at 3.27 Å", "Ti": "5 Rh (4 at 2.68 and 1 at 3.19 Å), 8 Ti (4 at 2.81 and 4 at 3.15 Å) and 1 Zr at 3.27 Å", "Rh": "5 Ti (4 at 2.68 and 1 at 3.19 Å), 4 Zr at 2.86 Å and 4 Rh at 3.15 Å"}, "lowest_mixture_of_other_formulas": [{"formula": "ZrRh", "space_group": "Pnma", "share_of_atoms": 0.4, "formation_energy_eV_per_atom": -0.871, "structure_is_from": "the Materials Project"}, {"formula": "Zr2Ti3Rh", "space_group": "R-3m", "share_of_atoms": 0.4, "formation_energy_eV_per_atom": -0.369, "structure_is_by_analogy": true}, {"formula": "Ti2Rh", "space_group": "I4/mmm", "share_of_atoms": 0.2, "formation_energy_eV_per_atom": -0.667, "structure_is_from": "the Materials Project"}], "energy_above_that_mixture_meV_per_atom": 36}, "notes_on_the_results": {"notes": ["The crystal lies 75 meV per atom above another structure of this formula, one from Alexandria in space group Imma. That structure has a formation energy of −0.668 eV per atom and 17.4 Å³ per atom, and is listed with 6 atoms in its primitive cell. On its own mesh of k-points, that structure's gap is zero in r²SCAN.", "No lower state came from starting with parallel or opposed spins."]}, "run_times": {"relaxation_and_ground_state": ["The learned potential PET-MAD, first guess at the structure, which DFT may not use (6 atoms): 10 s on 4 vCPUs (AMD EPYC).", "r²SCAN single point, 11 runs: from 4 s (6 atoms, 324 k-points, light settings) to 23 s (12 atoms, 192 k-points, spin-polarised, light settings) on 4 vCPUs (AMD EPYC), summing to 2.1 min.", "r²SCAN single point (12 atoms, 192 k-points, spin-polarised, light settings): 13 s on 16 vCPUs (AMD EPYC).", "r²SCAN relaxation (6 atoms, 392 k-points, 7 steps): 19 s on 4 vCPUs (AMD EPYC).", "r²SCAN relaxation (6 atoms, 864 k-points, 5 steps): 9 s on 16 vCPUs (AMD EPYC).", "r²SCAN single point with band energies (6 atoms, 486 k-points, bands at 207 k-points): 10 s on 4 vCPUs (AMD EPYC).", "Together these used 17 vCPU-minutes."]}}